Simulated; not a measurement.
{"property": "capture of carriers at a defect's level", "host": "Hf₀.₅Zr₀.₅O₂ in hafnia's polar orthorhombic form, with Hf and Zr in alternate (001) planes", "formula": "HfZrO4", "space_group": "Pc", "defect": "F on a site of O next to Ti on a site of Hf", "symbol": "F_O–Ti_Hf", "level": "(+1/0)", "lies_on": "site 2 of O's 4 kinds (2 Hf and 1 Zr at a mean 2.11 Å in the crystal)", "method": "Every value is calculated by DFT, and not measured, in our plane-wave PAW DFT code. Each is under its method's name: the screened hybrid HSE06; DD-r²SCAN, which is r²SCAN with a share of 1/ε∞ = 0.205 of unscreened exact exchange; the middle-range hybrid HISS; or plain r²SCAN, whose gap is too narrow. The cell has 144 sites, on r²SCAN's lattice, with one mean-value k-point and smooth cutoffs centred on 510 eV (HSE06 and HISS) and 570 eV (DD-r²SCAN and r²SCAN). Each charge's start came from a search of many sites, shapes and spins in r²SCAN and HSE06, on an earlier build. HSE06 relaxed those starts. To find two states that a downhill path joins, one charge's structure is then given the other charge and relaxed. Each method relaxed both states at those spins, and followed each along the line through the minima, with closed shells kept unpolarised. Lower electronic states were searched for at both minima's structures, and not at the other points. The points take a looser SCF tolerance than the default, which moved a test's energy by under 0.2 meV. Where the carrier leaves its orbital on the defect, the difference of the two curves is extended as a straight line. Levels have Kumagai and Oba's correction (Phys. Rev. B 89, 195205), and count from that method's own band edges. The ions beyond the cell are added, as a second vibration that a point charge displaces, to the relaxation energies, Huang–Rhys factors, light, barriers and cross-sections. Cross-sections follow Alkauskas, Yan and Van de Walle (Phys. Rev. B 90, 075202), on each method's anharmonic curves. All take HSE06's electron–phonon coupling with the bands within 26 meV of the edge, uncorrected for the cell's charge, and a point charge's Sommerfeld factor at HSE06's harmonic mean mass. That analysis is by our own code. There is no spin–orbit coupling, dispersion term, vibrational entropy or narrowing of the gap by vibrations.", "lab_check": {"result": "This kind missed most of the marks that were set before it was compared with measurements. Only its levels passed. The figures are HSE06's, mostly for Si, Ge and GaN, and no gate oxide or silicon nitride was checked.", "levels": "Passed in HSE06 and DD-r²SCAN, and missed in the other two. 55 of 57 were found, and missed by 0.13 eV on average (10% of the gap), and by up to 0.67. DD-r²SCAN's missed by 0.13, HISS's by 0.18 and r²SCAN's by 0.28. Differences within a host missed by 0.14 eV, which is 90% of their mean size, though those over 0.2 eV had the right sign in 93% of pairs. The only three in oxides (Ga₂O₃ and ZnO) were all about 0.4 eV too shallow (34 to 71% of their depth). HSE06's gaps of GaN and AlN are 8% too narrow, and the other hybrids' 5 to 16% too wide. Oxides' gaps may be further off.", "relaxation_energies": "Missed. 20 were too large by 0.17 eV on average (53% of the measured mean), as an offset and not a factor, and the other hybrids' were larger still. In GaN about 0.07 eV of that comes from how the measured ones are defined. Changes within a host were good to 28%, and those over 0.1 eV had the right sign in 96% of pairs. Ten phonon energies were 37% too low, largely as they leave out the ions beyond the cell.", "light": "Missed. All 16 energies were too low, by 0.45 eV on average (17%; DD-r²SCAN's missed by 12% and HISS's by 11%) and by up to 1.3 in ZnO, though changes over 0.2 eV within a host all had the right sign. Ten widths in GaN were within 11% on average, but their order was unreliable.", "cross_sections": "Missed badly. 30 of 44 got a value. The 16 that release under three times their relaxation energy were off by a median factor of 10, and by up to 10⁵. The other 14 were off by a median factor of about 6,000, and by up to 10¹⁰ or more, nearly all too low, as were all 7 at attractive centres.", "barriers": "Missed. The cross-sections' own had a value for only 11, which missed by 0.02 eV on average, or as much as their size. Of the 16 classical barriers on the curves, 8 were under 0.1 eV, and the rest were 0.12 to 2.3 eV. So a high barrier or a small cross-section here doesn't show that the real capture is slow."}, "known_error": "A random sample, of 69 levels of 25 defects, was repeated in HSE06 in a cell about twice as large, at one k-point. In gaps over 2 eV the levels moved by 0.3% of the gap on average, the relaxation energies by 1.5% of their mean and the barriers by 5% of theirs. In narrower gaps those were 1.3%, 7% and 27%, the last mostly in a few cases. Cross-sections typically moved under twofold, but at worst by over 10⁵ (in Ge). By the later, fuller set of those repeats, about one in nine distances between the minima, and one in seven Huang–Rhys factors, moved by 10% or more. Searching 26 crossings in all coordinates changed their barriers by about 20% of their mean, and lowered 5 by over 0.1 eV. In a small cell, VASP's HSE06 repeated 172 sums of the two relaxation energies to 0.3% of their mean in the wider gaps, and to 0.5% in the narrower. In one more it ended in another electronic state, and was 55% higher. A barrier that rests on an extended curve is rough. Searching 61 defects again, with three times the random moves, found a lower state at 7 of their 183 stable charges (4%).", "definitions": "Q is the mass-weighted distance along the straight line from the higher charge's minimum (x = 0) to the lower's (x = 1). A charge's relaxation energy is its energy at the other's structure above its own minimum. Its phonon energy is from the cell's curvature along Q about that minimum, and its Huang–Rhys factor counts the phonons in its relaxation. A barrier on the curves is the least classical energy at which the two states meet, with the carrier at its band's edge. Tunnelling or a crossing off the line can make a real activation energy far lower, and a repulsive centre's field adds to it. Marcus's is (released − λ)²/4λ, for the mean relaxation energy λ, where the two are within twofold. A capture is inverted if it releases more than the final charge's relaxation energy. Light's energies are vertical ones, between the level and that band's edge. They're given where they lie in the gap and both charges keep the carrier on the defect, and don't show that it glows. A width is at half height, for a Gaussian. It takes one vibration along the line for all those in the cell, and so is narrower than they would give wherever soft and stiff ones both take part. A cross-section is for direct capture by many phonons alone, into one final structure, and is the coefficient over √(3kT/m), with the density-of-states mass. It leaves out capture through excited or hydrogen-like states, other vibrations, Auger capture and light, so a real one can be far larger. The carrier is taken to be in its band, though many oxides trap holes by themselves. A host's atom between the sites, with an empty site beside it, has sometimes just swung aside by about 1 Å, with its bonds whole. A small v is a vacancy.", "notes_with_values_in_HSE06_unless_they_name_another_method": ["In this host HSE06 traps a hole with no defect, about 0.35 eV from its band's edge. So a defect binds one only by as much as its level is deeper than that.", "Some of these results are doubtful; see the notes after them."], "band_gap_eV": {"HSE06": 5.62, "DD-r²SCAN": 6.33, "HISS": 6.49, "r²SCAN": 4.47}, "level_above_valence_band_eV": {"HSE06": 3.27, "DD-r²SCAN": 3.53, "HISS": 3.44, "r²SCAN": 2.86}, "distance_between_the_minima_u½Å": {"HSE06": 1.61, "DD-r²SCAN": 1.62, "HISS": 1.74, "r²SCAN": 1.45}, "longest_move_of_an_atom_Å": {"HSE06": 0.12, "DD-r²SCAN": 0.13, "HISS": 0.14, "r²SCAN": 0.11}, "part_of_each_relaxation_energy_from_ions_beyond_the_cell_eV": 0.29, "states": [{"charge": 1, "net_spin_μB": 0, "structure_in_HSE06": "One F lies on a 3-fold site of O, with 1 Ti at 2.14 Å, 1 Hf at 2.31 Å, 1 Zr at 2.36 Å and 8 O at 2.56 to 2.89 Å. One Ti lies on a 7-fold site of Hf, with 6 O at 1.95 to 2.45 Å and 1 F at 2.14 Å. Those two atoms are 2.14 Å apart.", "relaxation_energy_eV": {"HSE06": 1.03, "DD-r²SCAN": 1.06, "HISS": 1.14, "r²SCAN": 0.91}, "phonon_energy_meV": {"HSE06": 51, "DD-r²SCAN": 51, "HISS": 51, "r²SCAN": 51}, "Huang_Rhys_factor": {"HSE06": 18.0, "DD-r²SCAN": 18.0, "HISS": 20.0, "r²SCAN": 16.0}}, {"charge": 0, "net_spin_μB": 1, "structure_in_HSE06": "One F lies on a 3-fold site of O, with 1 Ti at 2.14 Å, 1 Hf at 2.28 Å, 1 Zr at 2.29 Å and 8 O at 2.51 to 2.92 Å. One Ti lies on a 7-fold site of Hf, with 6 O at 2.01 to 2.43 Å and 1 F at 2.14 Å. Those two atoms are 2.14 Å apart.", "relaxation_energy_eV": {"HSE06": 1.05, "DD-r²SCAN": 1.08, "HISS": 1.18, "r²SCAN": 0.89}, "phonon_energy_meV": {"HSE06": 48, "DD-r²SCAN": 49, "HISS": 48, "r²SCAN": 49}, "Huang_Rhys_factor": {"HSE06": 19.0, "DD-r²SCAN": 20.0, "HISS": 22.0, "r²SCAN": 16.0}}], "electron_capture": {"reaction": "F_O–Ti_Hf(+1) + e⁻ → F_O–Ti_Hf(0)", "centre": "attractive", "energy_released_eV": {"HSE06": 2.35, "DD-r²SCAN": 2.8, "HISS": 3.06, "r²SCAN": 1.6}, "barrier_rests_on_an_extended_curve_in": "HSE06, DD-r²SCAN and HISS", "Marcus's_barrier_eV": {"HSE06": 0.41, "DD-r²SCAN": 0.7, "HISS": 0.78, "r²SCAN": 0.14}, "emitted_light_eV": {"HSE06": 1.3, "DD-r²SCAN": 1.72, "HISS": 1.88, "r²SCAN": 0.71}, "its_width_at_0_K_eV": {"HSE06": 0.59, "DD-r²SCAN": 0.6, "HISS": 0.62, "r²SCAN": 0.54}, "absorbed_light_that_frees_the_carrier_eV": {"HSE06": 3.38, "DD-r²SCAN": 3.85, "HISS": 4.19, "r²SCAN": 2.51}, "doubts_on_the_cross_section": "An attractive centre often captures much faster through its hydrogen-like states.", "direct_multiphonon_cross_section_at_300_K_cm²": {"HSE06": 3e-18, "DD-r²SCAN": 1.8e-20, "HISS": 5.8e-21, "r²SCAN": 4e-16}, "its_range_among_the_hybrids_in_decades": 2.7, "in_HSE06": {"coupling_eV_per_u½Å": 0.013, "coupling_taken_at": "F_O–Ti_Hf(0)", "Sommerfeld_factor_at_300_K": 9.2, "coefficient_at_300_K_cm³_per_s": 2.6e-11, "cross_section_cm²": {"150 K": 2.2e-18, "450 K": 7.1e-18}, "its_activation_energy_near_300_K_eV": 0.04}}, "hole_capture": {"reaction": "F_O–Ti_Hf(0) + h⁺ → F_O–Ti_Hf(+1)", "centre": "neutral", "energy_released_eV": {"HSE06": 3.27, "DD-r²SCAN": 3.53, "HISS": 3.44, "r²SCAN": 2.86}, "Marcus's_barrier_eV": {"HSE06": 1.2, "DD-r²SCAN": 1.42, "HISS": 1.12, "r²SCAN": 1.07}, "emitted_light_eV": {"HSE06": 2.24, "DD-r²SCAN": 2.48, "HISS": 2.3, "r²SCAN": 1.96}, "its_width_at_0_K_eV": {"HSE06": 0.57, "DD-r²SCAN": 0.57, "HISS": 0.59, "r²SCAN": 0.54}, "absorbed_light_that_frees_the_carrier_eV": {"HSE06": 4.32, "DD-r²SCAN": 4.61, "HISS": 4.61, "r²SCAN": 3.75}, "doubts_on_the_cross_section": "In HSE06 the capture releases over three times its relaxation energy, where one vibration gives far too little, and other routes usually take over.", "direct_multiphonon_cross_section_at_300_K_cm²": {"HSE06": "under 1e-24", "DD-r²SCAN": "under 1e-24", "HISS": "under 1e-24", "r²SCAN": 6.7e-24}, "in_HSE06": {"coupling_eV_per_u½Å": 0.017, "coupling_taken_at": "F_O–Ti_Hf(+1)", "Sommerfeld_factor_at_300_K": 1.0}}, "agreement_between_methods": {"the_level_lies": {"in the gap's upper half": "HSE06, DD-r²SCAN, HISS and r²SCAN"}, "the_lower_barrier_on_the_curves_is": {"the electron's": "HSE06, DD-r²SCAN, HISS and r²SCAN"}, "the_electron's_capture_is": {"inverted": "HSE06, DD-r²SCAN, HISS and r²SCAN"}, "the_hole's_capture_is": {"inverted": "HSE06, DD-r²SCAN, HISS and r²SCAN"}, "range_of_λ_among_the_hybrids_as_percent_of_its_mean": 11}, "atoms_in_HSE06": {"orbital_that_takes_the_carrier": "By Löwdin's projections at x = 0.5 and one k-point, which can make like atoms differ, it has 84% on Ti1 (mostly d), and 0% on the half of the atoms that is furthest from the defect.", "bonds_and_near_distances_that_change_most_Å_from_+1_to_0": ["O2–Ti1 1.960 → 2.095", "Zr3–O4 2.390 → 2.257", "O4–Ti1 1.982 → 2.100", "O3–Ti1 1.976 → 2.078", "O5–Ti1 2.018 → 2.120", "Zr2–O2 2.313 → 2.235"], "columns": "atom | place at x = 0, in Å from the defect's middle | move to x = 1, in Å | moments at x = 0 and 1, in μB | Bader charges likewise", "nearest_atoms": ["F1 | -0.52 0.84 -0.40 | -0.02 0.06 -0.05 | 0.00 0.01 | -0.82 -0.83", "Ti1 | 0.52 -0.84 0.40 | -0.05 0.05 -0.02 | 0.00 0.88 | 2.46 2.12", "O1 | 0.86 0.26 1.97 | 0.00 0.01 0.07 | 0.00 0.00 | -1.30 -1.35", "O3 | 1.35 -2.05 -0.92 | 0.04 -0.02 -0.05 | 0.00 0.01 | -1.33 -1.38", "O4 | -0.93 -1.69 1.46 | -0.10 -0.03 0.07 | 0.00 0.02 | -1.33 -1.37", "Hf1 | -2.38 2.01 0.31 | 0.00 0.01 -0.01 | 0.00 0.00 | 2.79 2.79", "Zr1 | 0.04 2.03 -2.36 | 0.00 0.00 0.00 | 0.00 0.00 | 2.75 2.74", "O6 | -1.26 -1.72 -1.03 | -0.01 -0.02 0.00 | 0.00 0.00 | -1.35 -1.37", "O7 | -1.25 3.22 -1.00 | -0.01 0.03 0.00 | 0.00 0.00 | -1.39 -1.39", "O8 | -3.16 0.32 -0.47 | 0.00 0.00 0.00 | 0.00 0.00 | -1.37 -1.38", "Zr2 | 0.00 -3.08 2.80 | 0.00 0.02 -0.01 | 0.00 0.01 | 2.74 2.74", "Zr3 | -2.62 -0.68 2.81 | 0.01 -0.03 -0.02 | 0.00 0.00 | 2.75 2.74"]}, "curves_in_HSE06": {"columns": "x | Q in u½Å | the cell's energy in eV above its own minimum, of F_O–Ti_Hf(+1) | of F_O–Ti_Hf(0). Brackets mark a point that the curve leaves out, as one charge's electrons are changing their state there or before it, and a dash one that wasn't obtained.", "points": ["-1.67 | -2.70 | 2.620 | –", "-1.26 | -2.03 | 1.417 | –", "-0.84 | -1.36 | 0.615 | –", "-0.42 | -0.68 | 0.150 | (1.569)", "0.00 | 0.00 | 0.000 | 0.763", "0.25 | 0.40 | 0.049 | 0.423", "0.50 | 0.81 | 0.193 | 0.186", "0.75 | 1.21 | 0.426 | 0.046", "1.00 | 1.61 | 0.743 | 0.000", "1.44 | 2.31 | 1.485 | 0.135", "1.92 | 3.10 | 2.581 | 0.593", "2.43 | 3.91 | 3.993 | 1.394", "2.96 | 4.77 | 5.780 | 2.596"]}, "host_crystal": {"primitive_cell_Å": ["0.0000 5.0511 0.0000", "-0.0077 0.0000 5.0781", "5.2654 0.0000 -0.0080"], "supercell_matrix": [[-2, 1, -1], [1, -2, -1], [-1, -2, 1]], "nearest_image_Å": 12.5, "means_over_directions_in_r²SCAN": {"optical_permittivity": 4.88, "static_permittivity": 23.6, "mean_longitudinal_optical_phonon_meV": 83}, "masses_of_one_band_and_valley_in_HSE06": {"electron": {"density_of_states": 1.8, "harmonic_mean": 1.8}, "hole": {"density_of_states": 2.5, "harmonic_mean": 1.7}}}, "notes_on_the_results": {"notes_with_values_in_HSE06_unless_they_name_another_method": ["This F_O–Ti_Hf(+1) lies 0.09 eV above the lowest that was found at that charge, and so is metastable. The level between the two charges' lowest states is at 3.36 eV from the valence band's edge."]}, "run_times": ["HSE06 relaxation and search for lower electronic states in our DFT code, 4 runs (144 atoms): 29 to 59 s each on one H100.", "HSE06 in our DFT code: both charges' relaxations, the points of both curves, and the searches for lower electronic states (144 atoms): 271 s on one H100.", "HSE06 relaxation of the perfect supercell, and band edges in the primitive cell, in our DFT code (144 atoms): 24 s on one H200.", "HSE06 electron–phonon couplings with the band edges in our DFT code (144 atoms): 174 s on one H100.", "DD-r²SCAN in our DFT code: both charges' relaxations, the points of both curves, and the searches for lower electronic states (144 atoms): 356 s on one H100.", "DD-r²SCAN relaxation of the perfect supercell, and band edges in the primitive cell, in our DFT code (144 atoms): 31 s on one H200.", "HISS in our DFT code: both charges' relaxations, the points of both curves, and the searches for lower electronic states (144 atoms): 422 s on one H100.", "HISS relaxation of the perfect supercell, and band edges in the primitive cell, in our DFT code (144 atoms): 34 s on one H200.", "r²SCAN in our DFT code: both charges' relaxations, the points of both curves, and the searches for lower electronic states (144 atoms): 1,127 s on 32 vCPUs (Intel Xeon 6975P-C).", "r²SCAN relaxation of the perfect supercell, and band edges in the primitive cell, in our DFT code (144 atoms): 30 s on 32 vCPUs (AMD EPYC)."]}